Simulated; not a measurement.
{"formula": "HoRhSn", "space_group": "P-62m", "property": "Bader charges", "method": {"name": "r²SCAN, with Bader's analysis of the density", "program": "our DFT code", "known_error": "In our tests on ten compounds of lanthanides with 4f in the core, our DFT code's charge on the lanthanide was 0.03 to 0.08 e higher than VASP's, and no other element's differed by more."}, "notes": ["Sites are numbered by element in the order of the structure's list, and are given only where an element's atoms differ by 0.05 e or more.", "A Bader charge is not an oxidation state: in a salt it's usually smaller, and in an alloy it also counts how the atoms share the space.", "Our own script averages the atoms' charges, and gives any maximum of the density on a bond between two like atoms of a non-metal or metalloid to those atoms.", "Electrons between the atoms, as in an electride, count as an atom's unless the density has a maximum there.", "The values leave out spin–orbit coupling.", "The remaining notes are on the crystal's structure and ground state.", "Ho is calculated as trivalent, with its 4f electrons held in the core, so their moment and levels are left out. Its PAW file is pslibrary's, regenerated with an added f projector that was set by agreement with VASP.", "The ground state's values with spin–orbit coupling are our DFT code's without it, plus the changes that VASP finds in r²SCAN, since our DFT code can't add it with our PAW files that hold 4f electrons in the core."], "caution": "The crystal's structure or ground state is in some doubt; see the notes after the results.", "values": {"mean_charges_e": {"Ho": 1.57, "Rh": -1.36, "Sn": -0.2}, "charges_of_unlike_sites_e": {"Rh1": -1.17, "Rh2": -1.46}, "mean_basin_volumes_Å3": {"Ho": 15.9, "Rh": 23.0, "Sn": 22.8}}, "structure": {"cell": {"a": 7.555, "c": 3.746}, "sites": [["Ho", "3f", 0.4046, 0, 0], ["Rh", "1a", 0, 0, 0], ["Rh", "2d", "1/3", "2/3", 0.5], ["Sn", "3g", 0.7359, 0, 0.5]], "relaxed_in": "r²SCAN", "starting_structure": "a measured one from the Crystallography Open Database"}, "ground_state": {"method": "r²SCAN", "program": "our DFT code", "energy_above_hull_meV_per_atom": 0, "magnetic_order_without_4f_moments": "none"}, "notes_on_the_results": {"notes": ["The remaining notes are on the crystal's structure and ground state.", "Learned potentials relaxed some other structures of this formula and put them higher, and DFT didn't calculate them, so one may still be lower."]}, "run_times": {"this_property": ["Our DFT code, r²SCAN single point with Bader charges (9 atoms, 637 k-points): 39 s on 4 vCPUs (AMD EPYC)."]}}